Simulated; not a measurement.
{"formula": "In3TiCl6", "space_group": "P2_1/c", "property": "orbital make-up of the electronic states", "method": {"name": "r²SCAN+U+rVV10 (U = 1.4 eV on Ti), with Löwdin's projections of the states", "program": "our DFT code", "known_error": "In our tests on eleven compounds of Cr to Ni, VASP's U, which acts on other orbitals than our DFT code's, gave the d states 1 to 9 points more of the valence edge, in one made the lowest empty state another band's, and moved the d states' centre up by up to 0.4 eV and the anion's p down by up to 0.6 in the five where those were compared, while another choice of orbitals often changes a share by 10 to 60% of itself."}, "notes": ["Our DFT code projects the states on free atoms' orbitals, made orthogonal by Löwdin's method, and our own script averages over energy, so counts and shares are approximate.", "A shell's centre is the mean energy of the middle 80% of its filled states, over all its element's atoms, and its marks are the means around their 10% and 90% points. Its count includes its share of the bonds, so a formally empty shell has one too.", "Energies are from the valence-band top, and states are counted down to −17 eV. A shell may have gaps between its marks, so its centre is a mean and needn't be a level. Weight in a distant band can pull a mark far out, and the centre too.", "The U lowers the filled states of the shell that it acts on and raises the empty ones, so these figures depend on its size.", "The shares of the highest filled and the lowest empty state are means over any states that are degenerate with them. Those within 0.3 eV can differ, since a flatter band nearby can outweigh that state.", "The rest of the states lies in shells that aren't named, such as most elements' outer s, or in no orbital, as between the atoms. Most metals' empty p shells aren't projected on, so their neighbours' counts and shares take in part of that weight.", "These states are calculated without spin–orbit coupling, which would split In 5p.", "The remaining notes are on the crystal's structure and ground state.", "In our tests on five chlorides and bromides, the gap in r²SCAN with a U was up to 1.5 eV too narrow.", "r²SCAN+U+rVV10 can choose the wrong magnetic order, or give one to a crystal that really has none.", "A U can give moments to a compound with one d electron that really has none, as it does the metal SrVO₃, and VO₂, whose ions really pair."], "caution": "The crystal's structure or ground state is in some doubt; see the notes after the results.", "values": {"filled_shells": {"In 5s": {"electrons_per_atom": 1.8, "centre_eV": -2.74, "lower_mark_eV": -5.6, "upper_mark_eV": -0.6}, "In 5p": {"electrons_per_atom": 0.9, "centre_eV": null, "lower_mark_eV": null, "upper_mark_eV": -1.5}, "Ti 3d": {"electrons_per_atom": 2.4, "centre_eV": -2.77, "lower_mark_eV": null, "upper_mark_eV": -0.2}, "Cl 3p": {"electrons_per_atom": 5.4, "centre_eV": -3.51, "lower_mark_eV": -5.0, "upper_mark_eV": -2.0}}, "shares_within_0.3_eV_of_the_valence_band_top_percent": {"Ti 3d": 47, "Cl 3p": 25, "In 5s": 21, "In 5p": 6, "the rest": 1}, "shares_within_0.3_eV_of_the_conduction_band_bottom_percent": {"Ti 3d": 84, "Cl 3p": 9, "In 5p": 5, "In 5s": 1, "the rest": 2}, "shares_of_the_highest_filled_state_percent": {"Ti 3d": 34, "In 5s": 32, "Cl 3p": 27, "In 5p": 6, "the rest": 1}, "shares_of_the_lowest_empty_state_percent": {"Ti 3d": 84, "In 5p": 9, "Cl 3p": 4, "the rest": 2}, "other_spins_edge_below_the_valence_band_top_eV": 0.33, "other_spins_edge_above_the_conduction_band_bottom_eV": 0.55, "top_and_bottom_have_opposite_spins": false}, "structure": {"cell": {"a": 6.617, "b": 8.523, "c": 10.886, "beta": 117.58}, "sites": [["In", "2a", 0, 0, 0], ["In", "4e", 0.1939, 0.0755, 0.7504], ["Ti", "2d", 0.5, 0, 0.5], ["Cl", "4e", 0.1594, 0.1434, 0.4762], ["Cl", "4e", 0.2754, 0.7325, 0.9109], ["Cl", "4e", 0.4202, 0.0874, 0.2672]], "relaxed_in": "r²SCAN+U+rVV10 (U = 1.4 eV on Ti)", "starting_structure": "a calculated one from the Alexandria database"}, "ground_state": {"method": "r²SCAN+U+rVV10", "program": "our DFT code", "energy_above_hull_meV_per_atom": 6, "magnetic_order": "ferromagnetic", "kind_of_order_is_decided_in_this_method": false}, "notes_on_the_results": {"notes": ["Part of In 5p lies far down, among the s bands, which pull its lower mark down to −15.8 eV, and can pull its centre too, which comes out at −5.56 eV, so neither is given as a value.", "Part of Ti 3d lies far down, among the s bands, which pull its lower mark down to −7.7 eV, so that isn't given as a value.", "The remaining notes are on the crystal's structure and ground state.", "The magnetic order is undecided, since the lowest states are too close to rank with confidence.", "The gap depends on the order: in r²SCAN+U+rVV10 and on the same k-points, another state, with opposed spins and no net moment, has a gap that is 0.13 eV wider.", "The electrons with a U may settle in several states, and this is the lowest that a search found in this cell."]}, "run_times": {"this_property": ["Our DFT code, r²SCAN+U+rVV10 single point with density of states (20 atoms, 36 k-points, 378-point k-mesh for the density of states, spin-polarised): 2.3 min on 16 vCPUs (Intel Xeon)."]}}